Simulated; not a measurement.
{"formula": "Zr2Ti4Cu3N3", "space_group": "C2/c", "property": "Bader charges", "method": {"name": "r²SCAN, with Bader's analysis of the density", "program": "our DFT code", "known_error": "In our tests on over 100 crystals, our DFT code's and VASP's mean charges of an element differed by 0.01 e in the median, and by about 0.3 e at most, in perchlorates, where our DFT code's match a calculation with all the electrons."}, "notes": ["A Bader charge is not an oxidation state: in a salt it's usually smaller, and in an alloy it also counts how the atoms share the space.", "Our own script averages the atoms' charges, and gives any maximum of the density on a bond between two like atoms of a non-metal or metalloid to those atoms.", "Electrons between the atoms, as in an electride, count as an atom's unless the density has a maximum there."], "structure": {"cell": {"a": 9.091, "b": 5.247, "c": 13.396, "beta": 103.34}, "sites": [["Zr", "8f", 0.0432, 0.0824, 0.8847], ["Ti", "8f", 0.1108, 0.4104, 0.0831], ["Ti", "8f", 0.2253, 0.4189, 0.4168], ["Cu", "4e", 0, 0.4277, 0.25], ["Cu", "8f", 0.2432, 0.1584, 0.2503], ["N", "4c", 0.25, 0.25, 0], ["N", "8f", 0.0838, 0.2514, 0.4999]], "relaxed_in": "r²SCAN", "starting_structure": "a calculated one from the Open Quantum Materials Database"}, "values": {"mean_charges_e": {"Zr": 1.56, "Ti": 1.46, "Cu": -1.1, "N": -1.88}, "mean_basin_volumes_Å3": {"Zr": 14.6, "Ti": 9.5, "Cu": 18.1, "N": 11.3}}, "ground_state": {"method": "r²SCAN", "program": "our DFT code", "energy_above_hull_meV_per_atom": 46, "magnetic_order": "none"}, "run_times": {"this_property": ["Our DFT code, r²SCAN single point with Bader charges (24 atoms, 300 k-points): 67 s on 16 vCPUs (Intel Xeon)."]}}